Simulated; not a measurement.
{"material": "amorphous Nb₀.₉Hf₀.₁O₂.₄₅ on GaN", "family": "amorphous insulators on GaN and silicon carbide", "design": {"channel": "GaN", "host": "Nb", "guest": "Hf", "share": 0.1, "nitrogen": 0}, "what": "one cell of amorphous Nb₀.₉Hf₀.₁O₂.₄₅", "formula": "Hf3Nb26O71", "method": "Quenched from the melt with the learned potential PET-MAD, which also gave the vibrations, and relaxed with its cell in r²SCAN (our DFT code). The gap with vibrations is from one snapshot, so its difference from the gap at rest is noisy. A gap is at Γ. It passes over one filled level for every 20 anions, and up to as many empty ones that are spread over fewer than ten atoms. The number of empty levels that are passed over is 1 in r²SCAN, 0 in HSE06, and in dielectric-dependent PBE0 0 at rest and 1 in the snapshot. So those four gaps may not all end on the same level. With no empty level passed over in each, and the same filled ones, the gaps would be 3.45, 4.49, 5.11 and 4.89 eV. Our DFT code is version 0.2.0, and VASP is version 6.6.1, in our patched build r10. PET-MAD gives forces in two ways, as the gradient of its energy and by a quicker direct prediction, which needn't agree with it. This cell was quenched with the gradient, and the glasses in the method's own check against measurements with the direct forces. The optical permittivity is from r²SCAN in VASP.", "check_against_measurements": {"summary": "Barriers for holes were compared with 18 photoemission values from three groups, mostly of simple oxides on GaN. A change of insulator within one group's values was 0.63 eV off, against 1.03 eV for predicting no change, but among the metal oxides alone it was hardly better than predicting no change. Barriers for electrons failed the same check (1.6 eV off, no better than no change), and oxynitrides, the interface's own dipole and the other properties are unchecked.", "properties": {"barrier for holes": {"bar": "missed, with an error in a change of 0.63 eV, where 0.5 was allowed and predicting no change gives 1.03", "least_change_taken_as_resolved": "0.65 eV"}}, "failed": {"barrier for electrons": "an error in a change of 1.63 eV, against a bar of 0.50 and 1.60 for predicting no change"}}, "known_limit": "Against 12 measured cases on GaN and SiC, ten of this method's conduction edges were within about 0.8 eV, as often high as low. MgO's was about 3 eV too low, and that of an oxide of Al and Ti 1.5 eV too high. So a change in the barrier for electrons between insulators was no better than predicting none.", "caveats": ["By our own rule, a cell is partly crystallised if its cations' strongest Bragg peak is over half a perfect crystal's. Glassy ones have 0.15 to 0.4 of it, and some lie between.", "The hybrid's gaps of these glasses can miss those of real films by about 2 eV either way. Silica's is 9.9 eV against a measured 8.9 (Afanas'ev and Stesmans, 2000), and MgO's barriers on GaN are 2.3 eV for holes and 0.1 for electrons, against a measured 1.2 and 2.8 (Supardan and colleagues, 2019)."], "quench_ps": 13.8, "partly_crystallised": false, "density_g_cm3": 4.254, "optical_permittivity_zz": 4.281, "gap_ev": {"r2scan": 3.608, "hse06": 4.491, "dielectric_dependent_pbe0": 5.109, "dielectric_dependent_pbe0_with_vibrations": 5.098}, "cations": {"Hf": {"anions_around": 6.0, "median_bond_angstrom": 2.067}, "Nb": {"anions_around": 5.231, "median_bond_angstrom": 1.922}}, "largest_force_left_ev_angstrom": 0.06, "structure_from_learned_potential": {"lattice_angstrom": [[11.768, 0.0, 0.0], [0.0, 11.768, 0.0], [0.0, 0.0, 11.768]], "sites_fractional": [["O", 0.5114, 0.169, 0.7229], ["Nb", 0.1631, 0.5586, 0.5697], ["O", 0.7776, 0.4616, 0.3209], ["O", 0.783, 0.5111, 0.9157], ["Nb", 0.032, 0.3148, 0.3065], ["O", 0.1155, 0.7975, 0.2652], ["O", 0.3789, 0.4374, 0.3214], ["Nb", 0.8609, 0.1802, 0.117], ["O", 0.3506, 0.2128, 0.2866], ["O", 0.7873, 0.6917, 0.0423], ["Nb", 0.399, 0.3059, 0.9647], ["O", 0.3836, 0.1486, 0.9197], ["O", 0.9501, 0.9789, 0.8645], ["O", 0.7924, 0.0596, 0.047], ["O", 0.4132, 0.9604, 0.7038], ["Nb", 0.6396, 0.6703, 0.0925], ["Nb", 0.0682, 0.0572, 0.9366], ["Nb", 0.2386, 0.691, 0.2803], ["O", 0.7871, 0.8451, 0.8405], ["Nb", 0.3179, 0.3315, 0.4157], ["O", 0.1619, 0.2893, 0.389], ["O", 0.9093, 0.3151, 0.4083], ["O", 0.0971, 0.3607, 0.1513], ["Hf", 0.779, 0.0307, 0.8719], ["O", 0.9905, 0.3697, 0.8626], ["O", 0.3371, 0.9922, 0.1308], ["O", 0.2159, 0.5602, 0.1967], ["O", 0.5801, 0.7684, 0.2014], ["O", 0.1624, 0.4943, 0.746], ["O", 0.4697, 0.367, 0.8431], ["O", 0.7517, 0.3795, 0.7463], ["O", 0.511, 0.2849, 0.0779], ["Nb", 0.4255, 0.9256, 0.5418], ["O", 0.4135, 0.9836, 0.3825], ["O", 0.0099, 0.4807, 0.3123], ["O", 0.0161, 0.93, 0.4371], ["O", 0.5348, 0.4234, 0.6244], ["O", 0.8836, 0.6657, 0.7725], ["O", 0.8111, 0.1994, 0.8613], ["O", 0.5967, 0.5242, 0.1366], ["Nb", 0.7355, 0.3117, 0.3646], ["Nb", 0.1692, 0.6532, 0.8297], ["Hf", 0.4989, 0.4043, 0.1991], ["O", 0.8704, 0.8215, 0.6029], ["O", 0.2868, 0.7346, 0.8958], ["O", 0.6112, 0.0329, 0.877], ["O", 0.5843, 0.3288, 0.3229], ["O", 0.0554, 0.7545, 0.8442], ["Nb", 0.8967, 0.5315, 0.4138], ["Nb", 0.7579, 0.6614, 0.8725], ["O", 0.2676, 0.4402, 0.5296], ["O", 0.3612, 0.4327, 0.0857], ["O", 0.5622, 0.0237, 0.5437], ["O", 0.2853, 0.7657, 0.1257], ["O", 0.0114, 0.5337, 0.542], ["O", 0.8898, 0.6826, 0.3905], ["O", 0.7635, 0.2063, 0.251], ["Nb", 0.9258, 0.8247, 0.7486], ["Nb", 0.6795, 0.4828, 0.6563], ["O", 0.6616, 0.6133, 0.7426], ["O", 0.4119, 0.2553, 0.5196], ["O", 0.8918, 0.9035, 0.2657], ["Hf", 0.8482, 0.8516, 0.4285], ["O", 0.0611, 0.31, 0.6401], ["O", 0.2686, 0.8902, 0.531], ["O", 0.8216, 0.3214, 0.0523], ["O", 0.6863, 0.8081, 0.4082], ["Nb", 0.551, 0.7334, 0.3654], ["O", 0.9952, 0.1709, 0.0193], ["O", 0.1577, 0.1054, 0.5658], ["O", 0.1925, 0.6385, 0.4308], ["O", 0.7059, 0.2436, 0.5127], ["O", 0.0596, 0.9783, 0.1034], ["O", 0.4868, 0.788, 0.5203], ["Nb", 0.7042, 0.0882, 0.5615], ["O", 0.194, 0.6837, 0.6661], ["O", 0.5769, 0.5903, 0.3801], ["Nb", 0.3252, 0.0564, 0.2729], ["O", 0.4415, 0.9077, 0.9382], ["Nb", 0.1298, 0.3235, 0.7662], ["O", 0.291, 0.2915, 0.7225], ["O", 0.1199, 0.1632, 0.8331], ["O", 0.5958, 0.6899, 0.9454], ["O", 0.2354, 0.3419, 0.9491], ["O", 0.0563, 0.9107, 0.687], ["Nb", 0.125, 0.9634, 0.5538], ["Nb", 0.0435, 0.9387, 0.2527], ["Nb", 0.44, 0.2975, 0.6775], ["Nb", 0.4638, 0.0353, 0.8373], ["O", 0.1382, 0.5577, 0.9664], ["Nb", 0.1946, 0.4527, 0.0705], ["O", 0.7919, 0.0158, 0.4601], ["O", 0.9807, 0.1763, 0.237], ["O", 0.1997, 0.957, 0.936], ["O", 0.7675, 0.0475, 0.6981], ["O", 0.1769, 0.032, 0.3145], ["Nb", 0.3058, 0.8638, 0.0078], ["O", 0.7766, 0.5043, 0.5366], ["Nb", 0.8403, 0.3519, 0.8896], ["O", 0.3825, 0.7302, 0.3242]]}, "structure_after_r2scan": {"lattice_angstrom": [[12.281, -0.128, -0.089], [-0.128, 11.332, 0.213], [-0.089, 0.213, 11.47]], "sites_fractional": [["O", 0.5153, 0.1739, 0.7282], ["Nb", 0.1514, 0.5388, 0.5851], ["O", 0.7902, 0.4692, 0.2886], ["O", 0.7813, 0.4972, 0.9089], ["Nb", 0.035, 0.3152, 0.3111], ["O", 0.1297, 0.8051, 0.2907], ["O", 0.3938, 0.4487, 0.3321], ["Nb", 0.8722, 0.1698, 0.1246], ["O", 0.3582, 0.2318, 0.2796], ["O", 0.7692, 0.6702, 0.0453], ["Nb", 0.3791, 0.3003, 0.9529], ["O", 0.3762, 0.1355, 0.9092], ["O", 0.9388, 0.9718, 0.8655], ["O", 0.7994, 0.047, 0.0562], ["O", 0.4364, 0.9506, 0.7116], ["Nb", 0.6244, 0.6471, 0.0852], ["Nb", 0.0609, 0.0469, 0.9341], ["Nb", 0.2433, 0.6859, 0.293], ["O", 0.7812, 0.836, 0.8412], ["Nb", 0.3168, 0.3504, 0.4308], ["O", 0.1679, 0.3127, 0.3903], ["O", 0.9151, 0.3211, 0.4083], ["O", 0.0935, 0.3493, 0.1504], ["Hf", 0.7719, 0.0207, 0.88], ["O", 0.9955, 0.3716, 0.8422], ["O", 0.3243, 0.0064, 0.1274], ["O", 0.2198, 0.5502, 0.2047], ["O", 0.5732, 0.7461, 0.1976], ["O", 0.1836, 0.4999, 0.7633], ["O", 0.4588, 0.3791, 0.8421], ["O", 0.7605, 0.3746, 0.7327], ["O", 0.482, 0.2591, 0.0696], ["Nb", 0.4288, 0.9337, 0.5434], ["O", 0.4118, 0.9878, 0.3741], ["O", 0.0121, 0.4867, 0.2977], ["O", 0.0134, 0.9417, 0.442], ["O", 0.5394, 0.4149, 0.6179], ["O", 0.8852, 0.6635, 0.779], ["O", 0.8191, 0.1916, 0.8595], ["O", 0.5734, 0.4979, 0.1293], ["Nb", 0.7425, 0.3265, 0.3554], ["Nb", 0.1628, 0.6639, 0.8324], ["Hf", 0.478, 0.37, 0.2022], ["O", 0.8682, 0.8307, 0.6015], ["O", 0.2795, 0.7467, 0.8898], ["O", 0.6132, 0.0348, 0.9027], ["O", 0.5963, 0.3221, 0.3132], ["O", 0.0513, 0.7625, 0.8544], ["Nb", 0.905, 0.5374, 0.4009], ["Nb", 0.752, 0.655, 0.8684], ["O", 0.2921, 0.4497, 0.5519], ["O", 0.3486, 0.4203, 0.0817], ["O", 0.5582, 0.0378, 0.5327], ["O", 0.2694, 0.7666, 0.1273], ["O", 0.0053, 0.5423, 0.5344], ["O", 0.8876, 0.6944, 0.3823], ["O", 0.7784, 0.2095, 0.2527], ["Nb", 0.9246, 0.8258, 0.751], ["Nb", 0.6866, 0.4697, 0.6315], ["O", 0.6801, 0.6017, 0.7198], ["O", 0.3965, 0.2428, 0.5257], ["O", 0.9038, 0.9131, 0.2604], ["Hf", 0.8446, 0.8643, 0.4233], ["O", 0.1032, 0.3628, 0.6237], ["O", 0.2743, 0.9202, 0.5449], ["O", 0.8465, 0.3166, 0.051], ["O", 0.6862, 0.8167, 0.3997], ["Nb", 0.5546, 0.7327, 0.3711], ["O", 0.0, 0.1618, 0.0196], ["O", 0.1377, 0.1265, 0.5705], ["O", 0.1972, 0.6167, 0.4377], ["O", 0.7096, 0.2591, 0.516], ["O", 0.0738, 0.9707, 0.1036], ["O", 0.4855, 0.7925, 0.5197], ["Nb", 0.6983, 0.0964, 0.5592], ["O", 0.1575, 0.686, 0.6606], ["O", 0.5863, 0.5911, 0.4158], ["Nb", 0.3222, 0.0699, 0.2722], ["O", 0.4381, 0.9004, 0.9547], ["Nb", 0.1426, 0.3215, 0.7719], ["O", 0.2933, 0.2823, 0.7399], ["O", 0.104, 0.1608, 0.8189], ["O", 0.5952, 0.6726, 0.9273], ["O", 0.2192, 0.3357, 0.9446], ["O", 0.0538, 0.9163, 0.6874], ["Nb", 0.1255, 0.9766, 0.5555], ["Nb", 0.0523, 0.9449, 0.2616], ["Nb", 0.4382, 0.3003, 0.68], ["Nb", 0.4736, 0.0295, 0.8479], ["O", 0.1328, 0.5612, 0.9731], ["Nb", 0.1913, 0.4507, 0.0761], ["O", 0.7866, 0.0287, 0.4583], ["O", 0.9885, 0.1618, 0.2494], ["O", 0.1964, 0.9646, 0.9245], ["O", 0.7474, 0.0449, 0.7031], ["O", 0.1826, 0.0452, 0.3266], ["Nb", 0.297, 0.874, 0.0116], ["O", 0.7802, 0.4863, 0.505], ["Nb", 0.8533, 0.3482, 0.8808], ["O", 0.3842, 0.7228, 0.328]]}, "run_times": ["r²SCAN and HSE06 on the channel's crystal in our DFT code (4 atoms): 11 s on 16 vCPUs (Intel Xeon).", "melt and quench of the insulator on the channel with PET-MAD, 10 runs (284 atoms): 696 to 1,613 s each on 16 vCPUs (AMD EPYC, Intel Xeon).", "r²SCAN relaxation of the stack in our DFT code, 10 runs (374 atoms): 501 to 813 s each on 16 vCPUs (AMD EPYC, Intel Xeon).", "melt, quench and vibrations of the glass with PET-MAD, on its energy's gradient, 6 runs (100 atoms): 2,597 to 3,628 s each on 4 vCPUs (AMD EPYC, Intel Xeon).", "r²SCAN relaxation of the glass in our DFT code, 6 runs (100 atoms): 145 to 1,783 s each on 16 vCPUs (AMD EPYC, Intel Xeon).", "levels of the glass in our DFT code, once with HSE06 and twice with dielectric-dependent PBE0, 6 runs (100 atoms): 257 to 800 s each on 16 vCPUs (AMD EPYC, Intel Xeon)."]}